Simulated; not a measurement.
{"formula": "Mg16InAl12", "space_group": "Cm", "property": "electric field gradients and quadrupole couplings", "method": {"name": "r²SCAN", "program": "dft", "known_error": "In our tests on 74 crystals, 83 quadrupole couplings of various elements lay typically 10% from the measured ones, and within 25% four times in five, though small ones can be far off."}, "notes": ["The gradients are for atoms at rest. Vzz is the tensor's principal value of largest size. A coupling is the size of eQVzz/h, for the isotope's tabulated quadrupole moment Q (Stone, IAEA, INDC(NDS)-0833, 2021). A site's number counts its element's sites in the structure's order.", "Spin–orbit coupling is left out, which can move the gradients at and beside In. In our tests it moved some heavy elements' by next to nothing, and Bi's in Bi₂Se₃ by over half."], "caution": "Some of these results are doubtful; see the notes after them.", "structure": {"cell": {"a": 10.484, "b": 14.712, "c": 9.039, "beta": 124.55}, "sites": [["Mg", "2a", 0, 0, 0], ["Mg", "2a", 0.0007, 0, 0.3442], ["Mg", "2a", 0.3133, 0, 0.0548], ["Mg", "2a", 0.3425, 0, 0.68], ["Mg", "4b", 0.0151, 0.3044, 0.6612], ["Mg", "4b", 0.0389, 0.3588, 0.3439], ["Mg", "4b", 0.1993, 0.2007, 0.0272], ["Mg", "4b", 0.3287, 0.3251, 0.3506], ["Mg", "4b", 0.3446, 0.3407, 0.7433], ["Mg", "4b", 0.4436, 0.1564, 0.9454], ["In", "2a", 0.6142, 0, 0.6424], ["Al", "2a", 0.6334, 0, 0.1675], ["Al", "2a", 0.8199, 0, 0.5269], ["Al", "4b", 0.0932, 0.0934, 0.7111], ["Al", "4b", 0.183, 0.1846, 0.528], ["Al", "4b", 0.2288, 0.4059, 0.9866], ["Al", "4b", 0.2699, 0.0916, 0.3371], ["Al", "4b", 0.4959, 0.3156, 0.157]], "relaxed_in": "r²SCAN", "starting_structure": "a calculated one from the Alexandria database"}, "values": {"sites": {"Mg1": {"Vzz_1e21_V_per_m2": -0.14, "asymmetry": 0.39, "isotope": "25Mg", "quadrupole_coupling_size_MHz": 0.697, "highest_NQR_line_MHz": 0.203}, "Mg2": {"Vzz_1e21_V_per_m2": -0.11, "asymmetry": 0.23, "isotope": "25Mg", "quadrupole_coupling_size_MHz": 0.541, "highest_NQR_line_MHz": 0.161}, "Mg3": {"Vzz_1e21_V_per_m2": 0.42, "asymmetry": 0.56, "isotope": "25Mg", "quadrupole_coupling_size_MHz": 2.04, "highest_NQR_line_MHz": 0.581}, "Mg4": {"Vzz_1e21_V_per_m2": 0.26, "asymmetry": 0.08, "isotope": "25Mg", "quadrupole_coupling_size_MHz": 1.23, "highest_NQR_line_MHz": 0.369}, "Mg5": {"Vzz_1e21_V_per_m2": -0.52, "asymmetry": 0.88, "isotope": "25Mg", "quadrupole_coupling_size_MHz": 2.49, "highest_NQR_line_MHz": 0.671}, "Mg6": {"Vzz_1e21_V_per_m2": 0.45, "asymmetry": 0.99, "isotope": "25Mg", "quadrupole_coupling_size_MHz": 2.16, "highest_NQR_line_MHz": 0.571}, "Mg7": {"Vzz_1e21_V_per_m2": -0.39, "asymmetry": 0.97, "isotope": "25Mg", "quadrupole_coupling_size_MHz": 1.88, "highest_NQR_line_MHz": 0.5}, "Mg8": {"Vzz_1e21_V_per_m2": 0.18, "asymmetry": 0.87, "isotope": "25Mg", "quadrupole_coupling_size_MHz": 0.85, "highest_NQR_line_MHz": 0.23}, "Mg9": {"Vzz_1e21_V_per_m2": -0.45, "asymmetry": 0.35, "isotope": "25Mg", "quadrupole_coupling_size_MHz": 2.19, "highest_NQR_line_MHz": 0.642}, "Mg10": {"Vzz_1e21_V_per_m2": 0.49, "asymmetry": 0.73, "isotope": "25Mg", "quadrupole_coupling_size_MHz": 2.37, "highest_NQR_line_MHz": 0.655}, "In": {"Vzz_1e21_V_per_m2": 5.5, "asymmetry": 0.14, "isotope": "115In", "quadrupole_coupling_size_MHz": 103, "highest_NQR_line_MHz": 17.1}, "Al1": {"Vzz_1e21_V_per_m2": -0.24, "asymmetry": 0.02, "Vzz_axis": "at 64° to its shortest bond (to Al)", "isotope": "27Al", "quadrupole_coupling_size_MHz": 0.863, "highest_NQR_line_MHz": 0.259}, "Al2": {"Vzz_1e21_V_per_m2": 0.62, "asymmetry": 0.03, "Vzz_axis": "towards a neighbouring In", "isotope": "27Al", "quadrupole_coupling_size_MHz": 2.21, "highest_NQR_line_MHz": 0.663}, "Al3": {"Vzz_1e21_V_per_m2": -0.26, "asymmetry": 0.46, "Vzz_axis": "at 58° to its shortest bond (to Al)", "isotope": "27Al", "quadrupole_coupling_size_MHz": 0.929, "highest_NQR_line_MHz": 0.268}, "Al4": {"Vzz_1e21_V_per_m2": -0.33, "asymmetry": 0.82, "Vzz_axis": "at 64° to its shortest bond (to Al)", "isotope": "27Al", "quadrupole_coupling_size_MHz": 1.16, "highest_NQR_line_MHz": 0.316}, "Al5": {"Vzz_1e21_V_per_m2": 0.76, "asymmetry": 0.29, "Vzz_axis": "towards a neighbouring In", "isotope": "27Al", "quadrupole_coupling_size_MHz": 2.7, "highest_NQR_line_MHz": 0.798}, "Al6": {"Vzz_1e21_V_per_m2": 0.69, "asymmetry": 0.68, "Vzz_axis": "at 73° to its shortest bond (to Al)", "isotope": "27Al", "quadrupole_coupling_size_MHz": 2.43, "highest_NQR_line_MHz": 0.679}, "Al7": {"Vzz_1e21_V_per_m2": -0.29, "asymmetry": 0.97, "Vzz_axis": "at 89° to its shortest bond (to Al)", "isotope": "27Al", "quadrupole_coupling_size_MHz": 1.04, "highest_NQR_line_MHz": 0.277}}}, "ground_state": {"method": "r²SCAN", "program": "dft", "energy_above_hull_meV_per_atom": 13, "magnetic_order": "none"}, "notes_on_the_results": {"notes": ["At Al1, a coarser mesh of k-points changes the gradient by 8%.", "At Al2, a coarser mesh of k-points changes the gradient by 9%.", "At Al3, a coarser mesh of k-points changes the gradient by 15%.", "At Al4, a coarser mesh of k-points changes the gradient by 15%.", "At Al6, a coarser mesh of k-points changes the gradient by 8%.", "At Al7, a coarser mesh of k-points changes the gradient by 13%.", "By Löwdin's projections, Al2's p orbital along the axis of Vzz holds 0.88 electrons, and the two across it 0.96 each on average; Al5's p orbital along the axis of Vzz holds 0.90 electrons, and the two across it 0.98 each on average; Al6's p orbital along the axis of Vzz holds 0.88 electrons, and the two across it 1.02 each on average. These counts move charge from anions to cations, so they compare only between sites with like neighbours, and to about 0.03 electron. In our tests an imbalance of under 0.2 electron followed the gradient poorly.", "At Mg1, Mg2, Mg3, Mg4, Mg5, Mg6, Mg7, Mg8, Mg9, Mg10 and In, a coarser mesh of k-points may change the gradient by up to a quarter, or by 0.04 × 10²¹ V/m² where it is small.", "Where the asymmetry is near 1, Vzz's sign and axis say little.", "The remaining notes are on the crystal's structure and ground state.", "Learned potentials relaxed some other structures of this formula and put them higher, and DFT didn't calculate them, so one may still be lower."]}, "run_times": {"this_property": ["r²SCAN single point with electric field gradients, 2 runs (29 atoms): 30 s (96 k-points) and 33 s (192 k-points) on 16 vCPUs (AMD EPYC).", "r²SCAN single point (29 atoms, 180 k-points): 54 s on 16 vCPUs (AMD EPYC).", "Together these used 31 vCPU-minutes."]}}